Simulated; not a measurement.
{"material": "amorphous As₃₆Ge₂₄Te₄₀", "nominal_atomic_percent": {"As": 36.0, "Ge": 24.0, "Te": 40.0}, "how_its_cells_were_made": "A learned potential (a NEP) cooled 6 melts of about 100 atoms (starting temperature 1200 K) at 0.7 K/ps, under 0.3 GPa, and another, PET-MAD, annealed them. VASP, in r²SCAN+rVV10 without spin, then relaxed each glass's atoms and volume at 0 K. The melts were cooled under a load, which was chosen to bring six trial glasses near their measured densities. So fast a quench leaves more disorder than a real glass has, and the composition may really crystallise or unmix.", "cell": "Number 3 of 6. One cell's values scatter about the glass's.", "atoms_in_the_cell": {"As": 36, "Ge": 24, "Te": 40}, "structure": {"method": "A learned potential's quench, last relaxed in r²SCAN+rVV10 by our DFT code.", "cubic_cell_side_angstrom": 14.614, "positions_angstrom": {"As": [[12.4, 2.96, 4.73], [1.35, 10.65, 12.12], [11.1, 2.58, 12.1], [9.61, 5.82, 3.94], [8.75, 13.78, 0.37], [9.14, 5.83, 13.9], [8.56, 5.07, 10.21], [5.93, 4.66, 13.23], [4.02, 10.71, 0.61], [9.31, 11.96, 11.22], [0.43, 10.23, 7.9], [1.81, 8.41, 8.88], [4.97, 1.5, 2.45], [11.92, 14.35, 9.43], [10.05, 3.72, 5.11], [13.76, 4.85, 10.25], [6.26, 10.45, 3.71], [12.23, 6.35, 11.37], [8.45, 11.26, 6.13], [7.0, 11.01, 13.69], [0.85, 14.29, 10.78], [4.93, 10.14, 11.34], [13.81, 10.88, 10.9], [9.2, 11.35, 0.32], [6.36, 3.42, 6.26], [3.52, 8.48, 6.89], [10.73, 12.12, 9.26], [4.52, 0.26, 4.53], [12.61, 2.98, 13.94], [14.24, 11.92, 1.13], [2.38, 11.09, 4.25], [4.96, 12.12, 2.41], [11.65, 1.01, 3.36], [5.96, 9.17, 0.35], [6.1, 6.55, 11.63], [6.08, 11.81, 5.78]], "Ge": [[2.56, 9.58, 2.28], [10.56, 4.51, 7.4], [10.82, 11.67, 13.12], [6.4, 12.67, 11.11], [4.87, 8.21, 12.95], [5.03, 8.48, 4.65], [12.82, 2.47, 10.29], [7.41, 2.08, 2.8], [13.15, 7.06, 6.37], [4.88, 10.43, 7.48], [3.89, 3.8, 2.25], [1.54, 9.45, 5.84], [8.95, 13.03, 7.82], [0.34, 12.19, 3.5], [4.61, 3.66, 9.4], [11.2, 5.32, 2.16], [2.78, 10.21, 10.2], [3.45, 4.85, 13.16], [6.4, 12.97, 0.56], [2.04, 12.99, 12.47], [12.25, 14.21, 5.45], [13.33, 13.3, 11.19], [4.13, 2.34, 5.87], [10.34, 4.89, 11.92]], "Te": [[2.23, 3.13, 0.03], [9.36, 2.85, 8.98], [6.44, 9.34, 9.32], [13.52, 4.63, 3.08], [7.07, 7.57, 5.85], [0.38, 1.99, 11.84], [10.08, 0.48, 6.66], [0.65, 7.19, 4.89], [1.81, 13.37, 0.46], [5.63, 5.49, 7.69], [7.13, 0.42, 4.97], [0.96, 0.07, 4.0], [9.67, 6.71, 8.41], [3.64, 7.23, 2.83], [12.29, 13.79, 13.52], [12.35, 9.66, 12.73], [13.76, 5.31, 13.27], [10.38, 3.18, 0.91], [10.85, 7.36, 0.55], [0.2, 9.36, 1.2], [2.88, 5.16, 10.64], [13.25, 4.66, 7.51], [12.72, 11.54, 4.92], [13.85, 0.76, 1.96], [6.17, 2.78, 11.42], [6.45, 4.45, 3.88], [4.78, 0.39, 14.61], [13.84, 14.26, 7.59], [2.36, 3.62, 4.45], [3.27, 12.17, 8.53], [8.48, 14.3, 12.27], [10.94, 7.72, 5.16], [12.82, 8.86, 8.18], [3.26, 1.68, 8.24], [2.59, 7.26, 13.82], [8.37, 7.83, 12.31], [4.22, 14.23, 11.67], [6.88, 14.19, 8.85], [9.02, 12.65, 3.93], [11.01, 11.0, 2.69]]}}, "density": {"method": "The volume that VASP's r²SCAN+rVV10 gave after the learned potential's quench.", "known_error": "It was about 4% under the measured density in 32 chalcogenide glasses and films.", "g_per_cm3": 5.08}, "thermal_conductivity": {"method": "Calculated by the harmonic theory of Allen and Feldman, in r²SCAN+rVV10 without spin, by our plane-wave PAW DFT code. That relaxed the cell's atoms again at its volume, to 0.003 eV/Å, and found its force constants by perturbation theory, at 300 eV and Γ. They were interpolated to 4×4×4 wavevectors. The long-ranged forces of the Born charges are left out in this cell, where the filled and empty levels at that k-point, which may be a defect's, lie within 0.5 eV, and the levels there are smeared by 0.05 eV. A mode's diffusivity sums its couplings to the others by the heat flux, and we gave that sum's delta function a Gaussian's standard deviation of 0.38 meV, which is four spacings of the lower half of the modes. The modes have Bose–Einstein statistics, and the structure is frozen at every temperature. Anharmonicity, the long free paths of sound waves, any electrons' heat and a film's interfaces are left out.", "known_error": "It usually reads low, and it failed its check on changes. For about 35 chalcogenide glasses and films at room temperature, it gave a median of about 0.75 of the measured value, and 0.6 to 1.15 for eight in ten. Most bulk selenides read about 0.7, as did Ge₂Sb₂Te₅, the best-measured film, while one laboratory's films and two Te-rich glasses mostly read high. It followed the changes among bulk Ge–Ga–Se glasses, but among like tellurides it did worse than assuming none. Other temperatures are unchecked, and many such glasses soften or crystallise below 600 K.", "at_300_k_w_per_m_k": 0.129, "along_x_y_and_z_at_300_k_w_per_m_k": [0.126, 0.104, 0.158], "by_temperature_w_per_m_k": {"100 K": 0.12, "150 K": 0.125, "200 K": 0.127, "250 K": 0.129, "300 K": 0.129, "400 K": 0.13, "500 K": 0.13, "600 K": 0.13}}, "run_times": ["r²SCAN+rVV10 relaxation, perturbation theory and Allen–Feldman sums in our DFT code (100 atoms): 955 s on 16 vCPUs (AMD EPYC)."]}